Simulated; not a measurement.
{"formula": "YNbPt6", "space_group": "P4/mmm", "property": "orbital make-up of the electronic states", "method": {"name": "r²SCAN, with Löwdin's projections of the states", "program": "our DFT code", "known_error": "In our tests on 61 crystals, our DFT code and VASP agreed within 0.05 eV on a centre and 1 point on a share nine times in ten, but another choice of orbitals often changes a share by 10 to 60% of itself, and typically moves a centre by 0.1 eV, or by 0.3 for an early metal's d and 0.7 for a metal's p."}, "notes": ["Our DFT code projects the states on free atoms' orbitals, made orthogonal by Löwdin's method, and our own script averages over energy, so counts and shares are approximate.", "A shell's centre is the mean energy of the middle 80% of its filled states, over all its element's atoms, and its marks are the means around their 10% and 90% points. Its count includes its share of the bonds, so a formally empty shell has one too.", "Energies are from the Fermi level, and states are counted down to −12 eV, or −17 for Y 4d and Nb 4d. A shell may have gaps between its marks, so its centre is a mean and needn't be a level. Weight in a distant band can pull a mark far out, and the centre too.", "Densities of states are of both spins, and are converged to about 5%, except beside narrow peaks and in dips. Those at the Fermi level are averaged over about 0.1 eV, so beside a steep edge they take in its tail.", "The rest of the states lies in shells that aren't named, such as most elements' outer s, or in no orbital, as between the atoms. Most metals' empty p shells aren't projected on, so their neighbours' counts and shares take in part of that weight.", "The d shell of Y is wide enough to take in part of the neighbours' states, so its weight in the filled states and at the Fermi level can be too high.", "These states are calculated without spin–orbit coupling, which would split Pt 5d."], "values": {"filled_shells": {"Y 4d": {"electrons_per_atom": 2.2, "centre_eV": -4.08, "lower_mark_eV": -6.5, "upper_mark_eV": -1.6}, "Nb 4d": {"electrons_per_atom": 4.0, "centre_eV": -4.35, "lower_mark_eV": -6.9, "upper_mark_eV": -1.4}, "Pt 5d": {"electrons_per_atom": 8.9, "centre_eV": -4.01, "lower_mark_eV": -6.3, "upper_mark_eV": -1.7}}, "states_at_the_fermi_level_per_eV_per_atom": 0.17, "mean_states_per_eV_per_atom_in_ranges_from_the_fermi_level": {"−1.5 to 0 eV": 0.44, "−0.3 to 0 eV": 0.079, "0 to 0.3 eV": 0.36, "0 to 1.5 eV": 0.88}, "shares_at_the_fermi_level_percent": {"Nb 4d": 59, "Pt 5d": 31, "Y 4d": 2, "the rest": 8}, "states_at_the_fermi_level_per_eV_per_atom_of_its_element": {"Y 4d": 0.023, "Nb 4d": 0.78, "Pt 5d": 0.068}}, "structure": {"cell": {"a": 4.03, "c": 8.093}, "sites": [["Y", "1a", 0, 0, 0], ["Nb", "1b", 0, 0, 0.5], ["Pt", "1c", 0.5, 0.5, 0], ["Pt", "1d", 0.5, 0.5, 0.5], ["Pt", "4i", 0, 0.5, 0.2648]], "relaxed_in": "r²SCAN", "starting_structure": "a calculated one from the Alexandria database"}, "ground_state": {"method": "r²SCAN", "program": "our DFT code", "energy_above_hull_meV_per_atom": 0, "magnetic_order": "none"}, "notes_on_the_results": {"notes": ["Within 1.5 eV of the Fermi level the density of states, per eV and atom and averaged over about 0.1 eV, is highest (1.42) at +0.85 eV. It stays above half of that from +0.33 to +1.43 eV. Within 1.5 eV of the Fermi level it is lowest (0.070) at −0.20 eV."]}, "run_times": {"this_property": ["Our DFT code, r²SCAN single point with density of states (8 atoms, 405 k-points, 2,048-point k-mesh for the density of states): 45 s on 4 vCPUs (AMD EPYC)."]}}